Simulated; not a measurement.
{"formula": "Cu2Co(AsO4)2", "space_group": "P-1", "property": "band gap", "method": {"name": "HSE06, without phonons or spin–orbit coupling", "program": "dft", "known_error": "In our tests on 44 magnetic insulators of 3d metals, HSE06 missed the measured gap, mostly an edge of absorption, by 0.7 eV on average, and was usually too wide."}, "notes": ["Whether the gap is direct is judged in the zone of the magnetic cell, which is twice as large as the crystal's primitive cell and folds its bands.", "Excitations within a partly filled d shell can absorb light far below this gap.", "The remaining notes are on the crystal's structure and ground state.", "r²SCAN binds monovalent Cu in oxides too weakly against divalent Cu and the metal, by about 0.1 eV for each Cu atom in our test against measurement. So it makes Cu₂O unstable against CuO and Cu, though the real one is stable.", "r²SCAN+U can choose the wrong magnetic order, or give one to a crystal that really has none."], "values": {"band_gap_eV": 3.41, "gap_type": "indirect", "least_direct_gap_eV": 3.56, "sizes_of_the_largest_moments_within_atomic_spheres_μB": {"Co": 2.56, "Cu": 0.77}}, "structure": {"cell": {"a": 5.092, "b": 5.475, "c": 6.331, "alpha": 71.43, "beta": 85.58, "gamma": 67.75}, "sites": [["Cu", "2i", 0.2697, 0.2049, 0.3281], ["Co", "1a", 0, 0, 0], ["As", "2i", 0.3589, 0.3554, 0.7798], ["O", "2i", 0.1377, 0.6747, 0.6427], ["O", "2i", 0.2232, 0.2166, 0.0252], ["O", "2i", 0.3194, 0.6452, 0.1757], ["O", "2i", 0.3681, 0.1272, 0.64]], "relaxed_in": "r²SCAN+U (U = 2.3 eV on Co)", "starting_structure": "a calculated one from the Open Quantum Materials Database"}, "ground_state": {"method": "r²SCAN+U", "program": "dft", "energy_above_hull_meV_per_atom": 32, "band_gap_eV": 1.31, "magnetic_order": "antiferromagnetic"}, "run_times": {"this_property": ["HSE06 single point with band energies (26 atoms, 24 k-points, bands at 7 k-points, spin-polarised): 1.9 min on 16 vCPUs (AMD EPYC)."]}}